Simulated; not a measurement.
{"formula": "KSnMoF6", "space_group": "P3", "property": "effective masses", "method": {"name": "r²SCAN+U without spin–orbit coupling or phonons, as the bare bands' conductivity masses, averaged over each edge's carriers at 300 K", "program": "The DFT code and BoltzTraP2 26.3.1"}, "notes": ["A carrier's mass is the harmonic mean over directions.", "The distance to the next band is the least at one k-point, among the states within 0.1 eV of the edge.", "Spin–orbit coupling on its heavy atoms can change the masses markedly.", "The moments are held in their order, which a real crystal may have lost at 300 K. Another order, even of nearly the same energy, can halve or double a heavy mass.", "Values are capped at 50 mₑ. A heavier mass is only rough, and the interpolation's noise can make it far too light.", "These masses can depend strongly on the U, and with the same U two codes differed by a quarter in one of our tests. Real carriers in such a crystal may hop as small polarons, which are left out.", "The remaining notes are on the crystal's structure and ground state.", "The gap in r²SCAN+U may be too narrow, but a U on Mo or W can also open a gap in a crystal that is really a metal.", "r²SCAN+U can choose the wrong magnetic order, or give one to a crystal that really has none."], "caution": "Some of these results are doubtful; see the notes after them.", "structure": {"cell": {"a": 6.018, "c": 4.458}, "sites": [["K", "1a", 0, 0, 0], ["Sn", "1b", "1/3", "2/3", 0.4632], ["Mo", "1c", "2/3", "1/3", 0.337], ["F", "3d", 0.0251, 0.5731, 0.1268], ["F", "3d", 0.3349, 0.0994, 0.5558]], "relaxed_in": "r²SCAN+U (U = 2.7 eV on Mo)", "starting_structure": "a calculated one from the Alexandria database"}, "values": {"electron_mass_mₑ": 1.0, "electron_masses_by_direction_mₑ": {"in the ab plane": 0.88, "along c": 1.5}, "electron_density_of_states_mass_mₑ": 2.1, "effective_density_of_conduction_states_at_300_K_per_cm3": 7.8e+19, "distance_to_the_next_conduction_band_of_its_spin_eV": 0.26, "hole_mass_mₑ": 5.2, "hole_masses_by_direction_mₑ": {"in the ab plane": 3.5, "along c": "over 50"}, "hole_density_of_states_mass_mₑ": 8.3, "effective_density_of_valence_states_at_300_K_per_cm3": 6e+20, "distance_to_the_next_valence_band_of_its_spin_eV": 0.19}, "ground_state": {"method": "r²SCAN+U", "program": "dft", "energy_above_hull_meV_per_atom": 30, "magnetic_order": "antiferromagnetic"}, "notes_on_the_results": {"notes": ["Holes: 3.49 mₑ in the ab plane and 170 along c, with a harmonic mean of 5.18. Their density-of-states mass, with all bands and valleys, is 8.28 mₑ. At the edge's own wavevector, the next band of its spin lies 0.32 eV lower. Among the states within 0.1 eV of the edge, that vertical distance falls to about 0.19 eV.", "The magnetic cell is twice as large as the crystal's primitive cell. That folds the bands, so the next band can be the same one, brought from another wavevector."], "on_the_method": {"known_error": "We have no test on magnets or on bands as narrow as its holes', whose masses depend strongly on the functional and the U, and whose real carriers often hop as small polarons."}}, "run_times": {"this_property": ["r²SCAN+U single point with band energies, 5 runs (18 atoms, 144 k-points, spin-polarised): from 21 s (bands at 194 k-points) to 2.9 min (bands at 320 k-points) on 16 vCPUs, summing to 6.9 min.", "BoltzTraP2, band interpolation and Boltzmann transport (18 atoms, 12 bands, 447 irreducible k-points): 7 s on 4 vCPUs (Intel Xeon).", "Together these used 1.8 vCPU-hours."]}}